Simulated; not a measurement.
{"formula": "Mg2TeSe", "space_group": "I-42d", "property": "point defect", "of": {"defect": "Te vacancy"}, "method": {"name": "DD-RSH-CAM supercell at one k-point, with the atoms held where r²SCAN+rVV10 left them after a search in PBEsol, and corrected for its size", "program": "VASP 6.6.1, with our DFT code for the band gap and the permittivities, and pydefect 0.10.1 for the correction", "known_error": "Seven anion vacancies' levels were 0.2 eV from measured ones on average."}, "notes": ["Charges from +2 to −4 were calculated, in a supercell of 48 atoms whose images lie 11.6 Å apart. There, at one mean-value k-point, away from Γ, VASP relaxed 19 defect structures with PBEsol, and then, with r²SCAN+rVV10, the best at each charge that the defect held. A relaxation stops, often at its first step in the second functional, once it is predicted to gain under 4 meV more in the first or 8 meV in the second, and that gain is counted. One that runs out of steps may have up to 50 meV left. The size correction (after Kumagai and Oba) uses a static permittivity of 7.0 to 7.1 by axis.", "The remaining notes are on the crystal's structure and ground state.", "The gap in r²SCAN+rVV10 is typically 20 to 30% too narrow, by our tests.", "With spin–orbit coupling a gap in r²SCAN+rVV10 is usually too narrow, so it needn't be nearer the real one than the gap without."], "caution": "Some of these results are doubtful; see the notes after them.", "structure": {"cell": {"a": 6.189, "c": 12.314}, "sites": [["Mg", "8d", 0.2773, 0.25, 0.125], ["Te", "4a", 0, 0, 0], ["Se", "4b", 0, 0, 0.5]], "relaxed_in": "r²SCAN+rVV10", "starting_structure": "a calculated one from the Alexandria database"}, "values": {"host_band_gap_eV": 4.02, "stable_charges": [2, 0, -1, -2], "transition_levels": [{"charges": "+2/0", "above_valence_band_eV": 2.34, "below_conduction_band_eV": 1.68}, {"charges": "0/-1", "above_valence_band_eV": 3.56, "below_conduction_band_eV": 0.46}, {"charges": "-1/-2", "above_valence_band_eV": 3.98, "below_conduction_band_eV": 0.04}]}, "ground_state": {"method": "r²SCAN+rVV10", "program": "our DFT code", "energy_above_hull_meV_per_atom": 22, "magnetic_order": "none"}, "notes_on_the_results": {"notes": ["VASP then ran DD-RSH-CAM on five of the defect's structures and on the perfect cell, with the atoms held. Those are the states that were stable in r²SCAN or might become so, and the hybrid hasn't tested any other charge. The valence-band top is the perfect cell's highest level, moved by r²SCAN's step from its k-point to the true top, and the gap of 4.0 eV is DD-RSH-CAM's by our DFT code. These values leave out spin–orbit coupling, which narrows the ground state's gap by 0.17 eV. DD-RSH-CAM's share of exact exchange falls from 100% at short range to 21% at long range, which is the inverse of the crystal's electronic permittivity, and is half way between at 0.4 Å.", "As the Fermi level rises through the gap, the defect's charge goes from +2 to 0, then −1, then −2. (+2/0) lies 2.34 eV above the valence-band top and 1.68 eV below the conduction-band bottom. It takes more than one electron at once (negative U), and there the charge +1 lies 0.11 eV higher. (0/−1) lies 3.56 eV above the valence-band top and 0.46 eV below the conduction-band bottom. (−1/−2) lies 3.98 eV above the valence-band top and 0.04 eV below the conduction-band bottom.", "Counting from the valence-band top, the study from r²SCAN+rVV10's energies, in HSE06's gap of 3.3 eV, has (+2/0) at 1.71 eV; (0/−1) at 3.06 eV. That puts (+2/0) 1.56 eV and (0/−1) 0.21 eV below HSE06's conduction-band bottom.", "At a charge of +2, its 4 nearest Mg (at first 2.78 Å away) move about 0.6 Å outwards. At a charge of 0, its 4 nearest Mg (at first 2.78 Å away) move about 0.4 Å inwards. At a charge of −1, with one unpaired electron and 49% of the atoms' spin on four Mg, its 4 nearest Mg (at first 2.78 Å away) move about 0.5 Å inwards. At a charge of −2, its 4 nearest Mg (at first 2.78 Å away) move about 0.55 Å inwards.", "That near the conduction-band bottom, and at so high a charge, (−1/−2) may not lie in the gap at all, given the error of the correction for the cell's size.", "The remaining notes are on the crystal's structure and ground state.", "An estimate puts this formula's other structure higher. It rests on a stored DFT result in our DFT code's r²SCAN, shifted by a fit to the scale of our DFT code's r²SCAN+rVV10. Only the shift depends on a structure that a learned potential relaxed."]}, "run_times": {"this_property": ["Our DFT code, r²SCAN DFPT permittivity and Born charges with their ground state (8 atoms, 75 k-points, further k-points of its own for the field's response): 12 s on 16 vCPUs (AMD EPYC).", "Our DFT code, RPA@r²SCAN dielectric matrix at one q-point with its ground state (8 atoms, 4 k-points, 984 empty bands, 150 eV screening cutoff): 17 s on 16 vCPUs (AMD EPYC).", "Our DFT code, DD-RSH-CAM single point (8 atoms, 75 k-points): 45 s on 16 vCPUs (AMD EPYC).", "Our DFT code, DD-RSH-CAM's screened stand-in single point with band energies (8 atoms, 75 k-points, bands at 2 k-points): 76 s on 16 vCPUs (AMD EPYC).", "Our DFT code, r²SCAN single point, 2 runs (8 atoms): 7 s (36 k-points) and 9 s (144 k-points) on 4 vCPUs (AMD EPYC).", "Our DFT code, r²SCAN single point with band energies, 3 runs (8 atoms): from 10 s (36 k-points, bands at 9 k-points) to 12 s (36 k-points, bands at 49 k-points) on 4 vCPUs (AMD EPYC), summing to 33 s.", "Our DFT code, HSE06 single point with band energies (8 atoms, 3×3×3 k-mesh, bands at 2 k-points): 22 s on 16 vCPUs (AMD EPYC).", "Our DFT code, r²SCAN DFPT Γ-point phonons, permittivity and Born charges with their ground state (8 atoms, 36 k-points, further k-points of its own for the field's response): 87 s on 4 vCPUs (AMD EPYC).", "pydefect, finite-size charge corrections, 26 runs: 2 to 3 s each on 4 vCPUs, summing to 53 s.", "Its runs, timed or not, include those on the perfect crystal, and the semilocal search for the defect's structures."]}}